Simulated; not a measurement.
{"formula": "MnRuO4", "space_group": "I4_1md", "property": "magnetic ground state among collinear orders", "method": {"name": "r²SCAN", "program": "dft", "known_error": "On oxides and halides that come out as metals without a U in our tests, it told rightly whether a magnet has a net moment or is an antiferromagnet in 25 of 44, and gave moments to 32 of 38 that have no magnetic order. Its competing phases and elements may have used any of our builds. Put on one zero, their energies agreed within 0.13 meV per atom in nine of ten, but about one magnetic run in fifty ended in another state."}, "notes": ["The moments are spins alone, and a site's is that within a sphere whose radius is about 0.4 of its atom's shortest bond. That holds only a third to three quarters of a 4d or 5d ion's spin.", "A label such as O1 counts that element's sites, in the structure's order.", "Plain r²SCAN's moments in the antiferromagnetic metals that we tested were about right where the measured ones are large, but 1 to 2 μB too high where those are about 2 μB or less. Plain r²SCAN also gives moments, small or large, to many metals that have no magnetic order.", "Without a U, r²SCAN can turn an insulating oxide or halide with moments into a metal."], "caution": "Some of these results are doubtful; see the notes after them.", "values": {"magnetic_order": "antiferromagnetic", "kind_of_order_is_decided_in_this_method": true, "net_moment_μB_per_formula_unit": 0.0, "site_moments_μB": {"Mn": [2.47, -2.47], "Ru": [0.95, -0.95], "O1": [0.07, -0.07]}, "list_of_orders": [{"order": "the ground state's order (spins opposed in none of the Mn–Ru pairs at 2.97 Å, all at 3.49 Å and all of the Mn–Mn pairs at 3.49 Å)", "energy_meV_per_magnetic_atom": -79}, {"order": "spins opposed in all of the Mn–Ru pairs at 2.97 Å, none at 3.49 Å and all of the Mn–Mn pairs at 3.49 Å", "energy_meV_per_magnetic_atom": -78}, {"order": "spins opposed in half of the Mn–Ru pairs at 2.97 Å, half at 3.49 Å and 3/4 of the Mn–Mn pairs at 3.49 Å", "energy_meV_per_magnetic_atom": -61}, {"order": "Mn opposed to Ru (spins opposed in all of the Mn–Ru pairs at 2.97 Å, all at 3.49 Å and none of the Mn–Mn pairs at 3.49 Å)", "energy_meV_per_magnetic_atom": -22}, {"order": "parallel spins (0.2 μB on Ru)", "energy_meV_per_magnetic_atom": 0}]}, "structure": {"cell": {"a": 6.336, "c": 5.91}, "sites": [["Mn", "4a", 0, 0, 0], ["Ru", "4a", 0, 0, 0.4979], ["O", "8b", 0, 0.1982, 0.2388], ["O", "8b", 0, 0.1956, 0.7564]], "relaxed_in": "r²SCAN", "starting_structure": "a calculated one from the Alexandria database"}, "ground_state": {"method": "r²SCAN", "program": "dft", "energy_above_hull_meV_per_atom": 4}, "notes_on_the_results": {"notes": ["By their coarse meshes of k-points, the list's energies can be several meV off.", "In r²SCAN+U the crystal comes out ferrimagnetic instead.", "Spins are parallel out to 2.97 Å, and opposed in all of the Mn–Mn pairs at 3.50 Å and in all of the Mn–Ru pairs at 3.50 Å. The spins form alternating (110) layers, 2.2 Å apart.", "This is the lowest state found from 20 collinear starts. The list's distances and energies, per Mn or Ru atom, are from rougher runs with fewer k-points, on the structure relaxed from parallel spins. With the two compared states relaxed and with the full k-points, this state lies 90 meV per Mn or Ru atom below parallel spins. The list leaves out further states, from −57 up.", "The ground state leaves out spin–orbit coupling, which is strong on Ru, and can change or remove the moments, and with them the order and any gap."]}}